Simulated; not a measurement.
{"subject": "Diffusion of one Os adatom on bare monoclinic ZrO₂(-111)", "series": ["Adatoms on bare monoclinic ZrO₂(-111), in which the adatom changes", "Os adatoms on bare faces of compounds and semiconductors, in which the substrate changes"], "substrate": "The cell has Zr₃₆O₇₂ and one adatom, in 11.97 × 12.18 Å at 114°, and is 24.3 Å high. The slab was cut from the bulk crystal, with 3 trilayers, of which the lowest is held. Its back is bare. Its lattice constants are r²SCAN+rVV10's. The clean slab was relaxed in each semilocal method, also from one random shake, which found nothing lower by over 0.02 eV.", "method": {"r²SCAN+rVV10": "Plane-wave PAW in the DFT code, with a cutoff of 570 eV (the middle of a smooth one), 2 × 2 k-points centred on Γ, Gaussian smearing of 0.01 eV extrapolated to zero, and a dipole correction. Spin is collinear, with a free moment. Each site and saddle is converged to 0.03 eV/Å on DFT's own forces, and each saddle's DFT curvature along its path is negative or nearly zero, unless a doubt says otherwise. Forces had an SCF tolerance of 1e-6 eV an atom, which is looser than the default. Each energy had the default, and the program's search for lower electronic states.", "rev-vdW-DF2": "Converged in the same way in the same cell, with a cutoff of 510 eV. Its points began at r²SCAN+rVV10's, and it had no search of its own for other sites or paths.", "PBEsol": "Converged in the same way in the same cell, with a cutoff of 510 eV. Its points began at r²SCAN+rVV10's, and it had no search of its own for other sites or paths.", "HSE06+D3(BJ)": "Single points on r²SCAN+rVV10's structures, at 510 eV, with the search for lower electronic states. D3 has its published weights, under which its coefficients can jump along a path, so the barriers are HSE06's without it. Only each route's highest saddle was repeated.", "search": "The learned potential PET-MAD-S v1.6.0, corrected to this case's 303 r²SCAN+rVV10 points, proposed the structures. From 30 unlike places it found 17 sites and traced 44 paths between sites. Exchange with the surface's atoms isn't covered. Every energy here is DFT's, but which sites a saddle joins, and the stability of each point in other directions, rest on that corrected potential. Routes that stop at a minimum beneath the surface weren't sought.", "left_out": "The energies have no zero-point or thermal part, and no spin–orbit coupling. The cell is neutral, and the surface has no defects but those named."}, "known_errors": ["Against 87 measured barriers on flat faces, mostly of metals, r²SCAN+rVV10's median error is 26% (0.08 eV), more often too high than too low, which misses our mark of 20%. Between cases that share an adatom or a substrate and differ by over 0.1 eV, it has the right order in 169 of 186 pairs, with a mean error of 47% of the mean difference. The measurements have errors too, and those of different laboratories sometimes differ severalfold. Only 9 of them aren't on metals (Ge(001), Si(001), TiO2(110), graphene), and there the median error is 31% (0.09 eV), or 26% in PBEsol.", "Against 26 measured adsorption energies of metal atoms, nearly all on metals, r²SCAN+rVV10's median error is 26% (0.53 eV; always guessing the measured median gives 15%), and it binds too strongly in 21. That misses our mark of 10%.", "A harder search from other starts, begun on another potential, was made for 19 random cases of this sort (4 slower ones, on the less symmetric faces above all, had not ended, and may do worse). It changed 1 of 18 barriers by over 0.03 eV (+0.12 eV), and 3 more had a value in only one of the searches. Rearranged structures are only met by chance, and it met one over 0.1 eV below the usual search's lowest in 4 of those cases. In one its lowest site was 0.1 eV (3%) lower.", "Thicker or wider slabs of this sort weren't tried with an adatom."], "meanings": "An adsorption energy is from the clean slab and the free atom, and is negative where the atom binds. A barrier for hopping is the highest saddle on the lowest route that was found from the adatom's lowest site to a copy of it, less that site's energy. A structure counts as rearranged, and not as a site, if an atom of the slab has left its place, or if the adatom lies over 2 Å below where it would touch the slab from above (by covalent radii).", "doubts": ["Some of these results are doubtful; see the notes after them."], "energies_eV": {"adsorption energy": {"r²SCAN+rVV10": -3.006, "rev-vdW-DF2": -3.298, "PBEsol": -3.895, "HSE06+D3(BJ)": -2.701}, "adsorption energy in the rearranged structure": {"r²SCAN+rVV10": -4.301}}, "not_found": ["The barrier for hopping in the easiest direction isn't given in r²SCAN+rVV10, rev-vdW-DF2, PBEsol and HSE06, as r²SCAN+rVV10's lowest route runs below the site from which it starts, by 1.57 eV on the corrected potential (though DFT converged no well as deep), so the atom may be trapped on the way. That route's top lies 0.98, 1.24, 1.47 and 0.87 eV above the site.", "r²SCAN+rVV10 has no barrier for hopping in any other direction, as it didn't converge on a saddle at the top of the path."], "agreement_between_methods": ["The adsorption energy spans 1.194 eV among these 4 methods, or 37% of their mean size.", "They agree on the sign of each energy that more than one of them gives."], "sites_and_saddles_in_r²SCAN+rVV10": {"lowest site": {"nearest_neighbours_A": "1 O at 2.02, 1 O at 2.05, 1 O at 2.36, 1 Zr at 2.57, 1 Zr at 2.70, 1 Zr at 2.75", "height_over_the_clean_slab's_outermost_atom_A": 0.21, "most_displaced_atom_of_the_slab": "O, by 0.69 Å", "adatom's_Bader_charge_e": 0.17, "adatom's_Hirshfeld_moment_muB": 0.0, "highest_filled_and_lowest_empty_level_at_the_sampled_k_points_from_the_vacuum_eV": {"r²SCAN+rVV10": [-4.48, -2.87], "HSE06+D3(BJ)": [-4.9, -2.4]}, "atoms_around_the_adatom_A": "Os 0.00 0.00 0.00; O -0.11 -0.03 -2.02; O 0.09 2.04 -0.15; O -0.60 -2.16 -0.74; Zr -2.07 -0.66 -1.38; Zr 1.36 1.53 -1.76; Zr 1.24 -1.87 -1.59; O -2.67 1.46 -0.74; O 2.47 -0.32 -2.38; O 3.17 1.48 -0.68; Zr -1.40 3.24 -1.14; O -0.37 2.67 -2.71; O -3.19 -2.31 -0.72; O 3.17 -2.34 -0.80; O -2.06 -1.21 -3.38"}, "saddle of the hop in the easiest direction, whose barrier isn't given": {"energy_over_the_lowest_site_eV": 0.976, "nearest_neighbours_A": "1 O at 1.93, 1 O at 2.65, 1 Zr at 2.67, 1 Zr at 2.87", "height_over_the_clean_slab's_outermost_atom_A": 0.79, "most_displaced_atom_of_the_slab": "O, by 0.18 Å", "adatom's_Bader_charge_e": 0.05, "adatom's_Hirshfeld_moment_muB": 1.88, "cell's_moment_muB": 2.0, "highest_filled_and_lowest_empty_level_at_the_sampled_k_points_from_the_vacuum_eV": {"r²SCAN+rVV10": [-4.84, -3.65], "HSE06+D3(BJ)": [-5.24, -3.0]}, "adatom's_rough_share_of_the_motion_along_the_path": 0.81, "atoms_around_the_adatom_A": "Os 0.00 0.00 0.00; O -0.49 -0.79 -1.70; O 0.23 1.58 -2.11; Zr 1.54 -0.20 -2.17; Zr -1.82 1.10 -1.93; O -2.95 -0.55 -1.29; O -0.31 -3.32 -0.78; Zr -1.88 -2.49 -1.68; O 3.43 -0.65 -1.37; O 1.85 -2.22 -2.71; O 0.35 4.04 -0.79; O -2.39 3.11 -1.33"}, "other site 1": {"energy_over_the_lowest_site_eV": 0.894, "nearest_neighbours_A": "1 O at 1.94, 1 O at 2.01, 1 Zr at 2.54, 1 Zr at 2.82, 1 Zr at 2.89", "height_over_the_clean_slab's_outermost_atom_A": 0.64, "most_displaced_atom_of_the_slab": "O, by 0.76 Å", "adatom's_Bader_charge_e": 0.17, "adatom's_Hirshfeld_moment_muB": 0.03, "highest_filled_and_lowest_empty_level_at_the_sampled_k_points_from_the_vacuum_eV": {"r²SCAN+rVV10": [-4.85, -3.45]}, "atoms_around_the_adatom_A": "Os 0.00 0.00 0.00; O 0.36 -1.80 -0.61; O 0.67 1.70 -0.85; Zr 2.01 -0.20 -1.54; Zr -1.23 -1.61 -1.97; Zr -1.15 1.68 -2.05; O 0.16 -0.21 -2.89; O -2.48 0.12 -2.20; O -2.27 2.48 -0.61; O 3.52 -1.14 -0.66; O 3.18 1.48 -1.57; O -3.13 -2.21 -1.47; Zr 1.96 3.23 -1.78"}, "other site 2": {"energy_over_the_lowest_site_eV": 0.997, "nearest_neighbours_A": "1 O at 1.84, 1 Zr at 2.63", "height_over_the_clean_slab's_outermost_atom_A": 1.61, "most_displaced_atom_of_the_slab": "O, by 0.21 Å", "adatom's_Bader_charge_e": 0.04, "adatom's_Hirshfeld_moment_muB": 1.84, "cell's_moment_muB": 2.0, "highest_filled_and_lowest_empty_level_at_the_sampled_k_points_from_the_vacuum_eV": {"r²SCAN+rVV10": [-4.34, -3.05]}, "atoms_around_the_adatom_A": "Os 0.00 0.00 0.00; O 0.88 -0.59 -1.51; Zr -0.91 0.32 -2.45; O 0.43 1.93 -2.73; O -2.07 -1.67 -2.20; O -2.00 2.23 -2.06; Zr 1.84 -1.51 -3.13; O 0.10 -0.63 -4.04; O 0.60 -3.11 -2.66"}, "rearranged structure": {"energy_over_the_lowest_site_eV": -1.294, "nearest_neighbours_A": "1 O at 1.86, 1 O at 2.04, 1 Zr at 2.60, 1 Zr at 2.80, 1 Zr at 3.11", "height_over_the_clean_slab's_outermost_atom_A": 0.46, "most_displaced_atom_of_the_slab": "O, by 1.69 Å, with its neighbours 1 Os at 1.86, 1 Zr at 2.02 Å", "adatom's_Bader_charge_e": 0.12, "adatom's_Hirshfeld_moment_muB": 1.53, "cell's_moment_muB": 2.0, "highest_filled_and_lowest_empty_level_at_the_sampled_k_points_from_the_vacuum_eV": {"r²SCAN+rVV10": [-5.08, -3.38]}, "atoms_around_the_adatom_A": "Os 0.00 0.00 0.00; O -1.85 0.01 0.15; O 1.88 0.65 -0.45; Zr 0.60 2.01 -1.53; Zr 0.05 -2.29 -1.60; Zr -2.59 0.31 -1.70; O 2.05 -1.65 -1.81; O -1.28 1.81 -2.54; O -1.97 -1.65 -2.32; O 1.66 1.15 -3.02; Zr 3.23 0.03 -1.95; O -0.53 3.78 -0.97; O -1.21 -3.81 -0.90"}}, "clean_surface": {"band_edges_on_a_Γ_centred_2x2_mesh_from_the_vacuum_eV": {"r²SCAN+rVV10": [-6.85, -2.73], "HSE06+D3(BJ)": [-7.54, -2.34]}, "the_same_at_the_k_points_of_the_adatom's_runs,_which_can_miss_the_edges": {"r²SCAN+rVV10": [-6.85, -2.73], "HSE06+D3(BJ)": [-7.54, -2.34]}}, "free_atom": {"moment_muB": {"r²SCAN+rVV10": 4.0, "rev-vdW-DF2": 4.0, "PBEsol": 4.0, "HSE06+D3(BJ)": 4.0}}, "notes_on_the_results": {"doubts": ["The search in r²SCAN+rVV10 ended with a site or path that DFT hadn't converged and that might change a barrier.", "In r²SCAN+rVV10 the routes are those of an earlier round of the search. The last round's corrected potential lost one of them, or put its site or top at a point that DFT hadn't converged, within 0.1 eV.", "The search met a structure in which the atom has gone beneath the surface, or displaced or reacted with its atoms, and which is 1.29 eV lower in r²SCAN+rVV10. So any barriers are those of a metastable adatom, and the barrier to that structure, which wasn't calculated, may be lower.", "In r²SCAN+rVV10 a path between sites that is lower than the hop leads down into a rearranged structure, on the corrected potential. It wasn't counted as a hop, so the atom may well sink or react before it hops, and no rates are given.", "At the lowest site the atom lies within the top layers, with six or more of their atoms around it, so it is no ordinary adatom.", "For the lowest site, the program warned in HSE06+D3(BJ) that D3's coefficients switch near this geometry, which affects the adsorption energy.", "In r²SCAN+rVV10, rev-vdW-DF2, PBEsol and HSE06+D3(BJ) the spin differs between a site and its saddle. The barrier assumes that it changes freely, and a crossing of the two states elsewhere on the path could lie higher."]}, "run_times": ["r²SCAN+rVV10 relaxation of a clean slab (108 atoms): 218 s on 16 vCPUs (AMD EPYC).", "search for sites and paths on the learned potential PET-MAD-S v1.6.0 (109 atoms): 6,359 s on 16 vCPUs (AMD EPYC).", "r²SCAN+rVV10 single points that steer the search in the DFT code, 24 runs (109 atoms): 325 to 1,468 s each on 16 vCPUs (AMD EPYC, AMD EPYC 9755, Intel Xeon, Intel Xeon 6975P-C).", "search for sites and paths on the learned potential PET-MAD-S v1.6.0, corrected to the DFT points so far, 10 runs (109 atoms): 7,415 to 14,423 s each on 16 vCPUs (AMD EPYC, Intel Xeon).", "r²SCAN+rVV10 single points that steer the search in the DFT code, 20 runs (109 atoms): 16 to 31 s each on one H100.", "r²SCAN+rVV10 points that settle a minimum, and its search for lower states, in the DFT code, 5 runs (109 atoms): 61 to 171 s each on one H100.", "r²SCAN+rVV10 points that settle a saddle, and its search for lower states, in the DFT code, 24 runs (109 atoms): 67 to 363 s each on one H100.", "r²SCAN+rVV10 single point of a clean slab, with the search for lower states, in the DFT code (108 atoms): 150 s on 16 vCPUs (AMD EPYC).", "r²SCAN+rVV10 states of a free atom in the DFT code (1 atoms): 363 s on 8 vCPUs (AMD EPYC).", "r²SCAN+rVV10 single point of a clean slab, for its band edges, in the DFT code (108 atoms): 8 s on one H200.", "r²SCAN+rVV10 single points for the adatom's vibrations in the DFT code, 2 runs (109 atoms): 39 to 40 s each on one H100.", "rev-vdW-DF2 relaxation of a clean slab, 2 runs (108 atoms): 67 to 206 s each on 16 vCPUs (AMD EPYC).", "rev-vdW-DF2 single point of a clean slab, with the search for lower states, in the DFT code (108 atoms): 173 s on 16 vCPUs (AMD EPYC).", "rev-vdW-DF2 states of a free atom in the DFT code (1 atoms): 53 s on 8 vCPUs (AMD EPYC).", "rev-vdW-DF2 points that settle a minimum, and its search for lower states, in the DFT code (109 atoms): 49 s on one H100.", "rev-vdW-DF2 points that settle a saddle, and its search for lower states, in the DFT code, 2 runs (109 atoms): 75 to 87 s each on one H100.", "PBEsol relaxation of a clean slab, 2 runs (108 atoms): 64 to 181 s each on 16 vCPUs (AMD EPYC).", "PBEsol single point of a clean slab, with the search for lower states, in the DFT code (108 atoms): 227 s on 16 vCPUs (Intel Xeon).", "PBEsol states of a free atom in the DFT code (1 atoms): 35 s on 8 vCPUs (AMD EPYC).", "PBEsol points that settle a minimum, and its search for lower states, in the DFT code (109 atoms): 58 s on one H100.", "PBEsol points that settle a saddle, and its search for lower states, in the DFT code, 2 runs (109 atoms): 78 to 89 s each on one H100.", "HSE06+D3(BJ) single point of a clean slab, with the search for lower states, in the DFT code (108 atoms): 49 s on one H200.", "HSE06+D3(BJ) states of a free atom in the DFT code (1 atoms): 298 s on 8 vCPUs (AMD EPYC 9755).", "HSE06+D3(BJ) single point of a clean slab, for its band edges, in the DFT code (108 atoms): 12 s on one H200.", "HSE06+D3(BJ) single points, with the search for lower states, in the DFT code (109 atoms): 197 s on one H100."]}